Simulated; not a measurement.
{"material": "amorphous SiO₂/largely crystalline HfO₂ with an oxide layer of 75% Po and 25% Ta", "family": "dipole layers between amorphous silica and largely crystalline hafnia", "design": {"dopant": "Po", "codopant": "Ta", "share": 25}, "added_cations_1e14_per_cm2": {"Po": 5.44, "Ta": 1.81}, "method": "Learned potentials made this structure. NEP89 quenched the two films, and PET-MAD relaxed them, and then, with every mass set to 25 u, melted the middle of the stack at 5000 K, held it at 3200 K for 4.5 ps, cooled it to 1400 K in 9 ps and then to 100 K, and relaxed it. r²SCAN at 500 eV (PAW, Γ point, dipole correction) then relaxed it for up to 12 steps, towards 0.12 eV/Å. Atoms tagged 0 stayed where the potentials put them, and those tagged 2 moved as one body. The undoped stacks' and crystalline oxides' values were calculated beforehand in the DFT code, with the same PAW files. A threshold shift is the vacuum step of a blank, which is the same stack with a layer of HfO₂, less this stack's.", "check_against_measurements": "This method missed its check: for six elements, differences between mean shifts were 0.32 V off, where 0.25 was allowed and predicting no change gives 0.44. That supports a large change's direction, and not its size. The other quantities are unchecked. No measured shift was compared for Po.", "limits": "There is no silicon channel, gate metal or fixed charge, and the layer was put at the interface by hand. The potentials have no explicit long-range electrostatics. PET-MAD's energies favour large dipoles more than r²SCAN's do, so it probably exaggerates differences between layers. The slab's free faces can set its gap. The melt's height is fixed by an assumed volume for each oxide, which the added thickness mostly repeats.", "note": "This is one small glass. Its step scatters from glass to glass by 0.6 to 1.2 V, depending on the layer, so only the mean of many is a prediction. A state's shares are as the DFT code divides it among the atoms, and another division would give other shares.", "zero_of_the_shifts": "The blank only adds HfO₂ to HfO₂, which should shift nothing, yet its vacuum step lies 0.26 ± 0.05 V from that of the stack with no layer, for an unknown cause. So the zero of these shifts is unsure by about that much, and those from the blank were mostly more negative than the measured ones.", "threshold_shift_of_all_cells_V": {"mean": -0.857, "standard_error": 0.063, "cells": 126, "mean_from_the_stack_with_no_layer": -0.587}, "r2SCAN": {"vacuum_step_hafnia_less_silica_eV": -0.15, "slab_gap_eV": 2.32, "highest_filled_state_shares": {"Si": 0.0, "O": 0.96, "Hf": 0.04, "Ta": 0.0, "Po": 0.0}, "lowest_empty_state_shares": {"Si": 0.04, "O": 0.49, "Hf": 0.01, "Ta": 0.0, "Po": 0.46}, "threshold_shift_V": -0.811, "largest_force_left_eV_per_angstrom": 0.212, "dopants": {"Po": {"effective_coordination_number": 4.3, "oxygen_bond_angstrom": 2.122, "share_of_its_oxygens_on_Si": 0.48, "share_of_its_oxygens_on_Hf": 0.43}, "Ta": {"effective_coordination_number": 4.81, "oxygen_bond_angstrom": 1.932, "share_of_its_oxygens_on_Si": 0.1, "share_of_its_oxygens_on_Hf": 0.9}}, "Si_O_Si_bridges": 41, "oxygens_on_one_Si": 14, "O_O_bonds": 0}, "structure_from_the_learned_potentials": {"cell_angstrom": [10.5, 10.5, 30.0], "elements": "Si O Si O O Si Si O Si O O O O Si O Si O O O O Si O Si O O Si Si Si O O O O Si O O Si O O O Si O O O Si O Si O O O O O O O Si Si O O O O O O O Si Si Si O Si O O Si O O Hf Hf Hf Hf Hf O O O Hf Hf O Hf Hf O O O O O O Hf O O O O O O Hf Hf O Hf O O O O O O Hf O O O Hf O Hf O Hf Hf O O O O O Hf O Hf O O O O O Hf Hf O Hf Hf O O O O O O O O O O O O O O O Ta Po Po O O Po Ta O O O O O O Po O O Po Po", "tags": "1111001010010000000001011110000101010010101000101011001100011111111100112221222221112211211212121111121211121212221211212212121212211221211121221111111111111111111111111", "positions_angstrom": [[7.954, 5.261, 8.82], [8.804, 0.508, 15.959], [0.931, 1.238, 11.705], [1.488, 10.42, 12.566], [0.617, 8.298, 5.942], [5.634, 7.336, 8.622], [7.43, 0.679, 15.106], [6.863, 6.361, 9.072], [0.86, 7.153, 14.422], [8.092, 10.269, 8.018], [0.619, 5.64, 6.077], [4.987, 8.027, 9.921], [3.835, 1.949, 5.451], [0.667, 4.243, 6.908], [4.625, 6.351, 7.796], [8.202, 0.136, 6.424], [4.425, 3.103, 7.693], [7.179, 9.641, 5.612], [0.771, 4.534, 8.506], [8.822, 2.155, 8.652], [4.677, 1.736, 8.531], [4.28, 3.683, 12.03], [8.435, 2.931, 7.285], [2.651, 9.397, 9.826], [6.676, 5.395, 12.108], [3.6, 4.724, 13.062], [3.661, 2.272, 11.521], [1.352, 7.004, 6.538], [7.817, 1.752, 6.301], [5.42, 7.312, 5.45], [9.778, 3.491, 6.585], [0.099, 8.717, 10.426], [3.579, 0.453, 6.094], [7.655, 2.957, 12.17], [2.006, 3.444, 6.475], [3.597, 8.386, 10.676], [9.753, 10.49, 5.943], [1.272, 7.04, 8.171], [2.8, 6.978, 10.753], [5.799, 8.831, 6.016], [3.927, 8.885, 12.159], [2.869, 7.014, 5.989], [2.045, 2.39, 11.763], [7.788, 0.97, 9.066], [6.238, 1.427, 8.855], [0.658, 9.84, 6.439], [8.283, 4.475, 10.17], [2.009, 0.063, 5.885], [9.273, 6.11, 8.392], [0.725, 9.852, 8.048], [8.003, 0.706, 10.699], [7.797, 0.676, 13.454], [3.978, 0.544, 7.672], [3.627, 3.347, 6.297], [1.578, 6.344, 11.553], [0.782, 0.74, 10.185], [5.976, 8.555, 7.609], [4.214, 4.76, 5.698], [7.401, 4.099, 7.808], [2.172, 5.156, 12.427], [0.898, 7.353, 12.699], [3.972, 1.95, 9.98], [7.985, 4.514, 11.733], [0.29, 6.002, 8.957], [8.315, 1.492, 12.12], [5.335, 7.55, 15.494], [1.072, 9.744, 9.608], [7.705, 6.1, 14.771], [4.566, 9.791, 5.534], [4.319, 6.324, 6.194], [9.954, 1.62, 12.268], [0.398, 5.988, 10.547], [6.902, 4.346, 23.018], [9.489, 2.593, 24.117], [4.239, 9.595, 24.109], [3.892, 6.056, 15.807], [9.491, 9.592, 24.114], [8.342, 0.846, 24.542], [5.493, 6.094, 22.534], [2.771, 6.095, 22.729], [1.655, 4.346, 23.021], [2.54, 4.481, 18.857], [5.345, 4.775, 16.277], [0.573, 2.614, 20.363], [9.488, 6.091, 24.116], [5.533, 4.348, 24.493], [9.381, 8.139, 20.535], [1.277, 4.485, 20.839], [0.283, 7.848, 24.483], [1.672, 6.342, 19.032], [0.225, 3.069, 15.622], [1.656, 7.846, 23.013], [9.158, 2.387, 19.911], [8.341, 4.346, 24.545], [0.687, 1.061, 17.463], [0.282, 4.341, 24.49], [8.918, 7.855, 17.439], [1.155, 0.787, 20.897], [0.29, 9.56, 20.334], [2.24, 2.963, 15.779], [4.108, 10.294, 16.906], [6.904, 7.84, 23.014], [4.045, 7.242, 20.35], [2.768, 2.598, 22.733], [7.163, 0.604, 20.781], [6.432, 9.273, 18.309], [6.743, 7.776, 20.894], [0.244, 2.588, 22.535], [7.14, 2.581, 20.047], [8.023, 6.092, 22.723], [6.713, 2.054, 15.604], [5.49, 2.604, 22.533], [6.906, 0.846, 23.015], [2.768, 9.596, 22.721], [7.582, 9.298, 19.966], [5.532, 0.847, 24.482], [3.69, 1.086, 18.622], [5.755, 3.071, 17.057], [8.342, 7.838, 24.542], [4.389, 4.724, 19.343], [8.018, 2.597, 22.728], [3.092, 7.849, 24.54], [3.738, 2.43, 17.041], [4.239, 2.597, 24.119], [1.505, 7.993, 20.887], [1.653, 0.845, 23.015], [0.585, 3.558, 18.437], [3.092, 0.844, 24.54], [3.862, 7.613, 17.518], [0.241, 9.597, 22.529], [5.533, 7.846, 24.486], [8.244, 6.078, 17.874], [5.66, 6.014, 20.28], [3.092, 4.349, 24.55], [4.24, 6.096, 24.119], [0.164, 6.357, 20.447], [5.491, 9.591, 22.526], [7.262, 3.509, 18.275], [5.493, 1.81, 18.901], [6.776, 4.346, 20.91], [0.248, 6.091, 22.536], [2.6, 4.838, 16.892], [0.282, 0.84, 24.489], [8.015, 9.593, 22.732], [4.266, 1.087, 12.461], [0.214, 5.736, 14.796], [6.451, 9.914, 15.422], [8.243, 7.802, 12.238], [9.281, 10.159, 18.915], [4.522, 5.945, 13.62], [8.941, 4.67, 16.649], [2.913, 8.015, 19.159], [9.686, 2.532, 17.365], [3.266, 10.298, 13.672], [1.119, 8.947, 18.564], [2.572, 2.471, 19.532], [10.143, 9.556, 17.07], [5.384, 8.994, 16.795], [3.427, 9.802, 19.497], [2.327, 7.239, 15.009], [6.469, 6.433, 18.535], [9.208, 5.574, 19.475], [3.186, 4.158, 14.521], [10.375, 8.444, 14.574], [9.13, 4.512, 14.57], [9.294, 5.032, 12.508], [2.454, 1.413, 14.633], [6.506, 6.984, 13.412], [9.831, 8.939, 12.44]]}, "structure_after_r2SCAN": {"cell_angstrom": [10.5, 10.5, 30.0], "elements": "Si O Si O O Si Si O Si O O O O Si O Si O O O O Si O Si O O Si Si Si O O O O Si O O Si O O O Si O O O Si O Si O O O O O O O Si Si O O O O O O O Si Si Si O Si O O Si O O Hf Hf Hf Hf Hf O O O Hf Hf O Hf Hf O O O O O O Hf O O O O O O Hf Hf O Hf O O O O O O Hf O O O Hf O Hf O Hf Hf O O O O O Hf O Hf O O O O O Hf Hf O Hf Hf O O O O O O O O O O O O O O O Ta Po Po O O Po Ta O O O O O O Po O O Po Po", "tags": "1111001010010000000001011110000101010010101000101011001100011111111100112221222221112211211212121111121211121212221211212212121212211221211121221111111111111111111111111", "positions_angstrom": [[7.955, 5.262, 8.817], [8.796, 0.343, 15.924], [0.966, 1.184, 11.745], [1.52, 10.384, 12.623], [0.617, 8.298, 5.942], [5.634, 7.336, 8.622], [7.42, 0.548, 15.09], [6.863, 6.361, 9.072], [0.912, 7.054, 14.389], [8.092, 10.269, 8.018], [0.619, 5.64, 6.077], [4.996, 8.029, 9.918], [3.835, 1.949, 5.451], [0.667, 4.243, 6.908], [4.625, 6.351, 7.796], [8.202, 0.136, 6.424], [4.425, 3.103, 7.693], [7.179, 9.641, 5.612], [0.771, 4.534, 8.506], [8.822, 2.155, 8.652], [4.677, 1.736, 8.531], [4.336, 3.607, 12.036], [8.435, 2.931, 7.285], [2.65, 9.382, 9.841], [6.727, 5.334, 12.095], [3.619, 4.661, 13.026], [3.696, 2.21, 11.527], [1.352, 7.004, 6.538], [7.817, 1.752, 6.301], [5.42, 7.312, 5.45], [9.778, 3.491, 6.585], [0.09, 8.723, 10.44], [3.579, 0.453, 6.094], [7.71, 2.912, 12.156], [2.006, 3.444, 6.475], [3.604, 8.362, 10.676], [9.753, 10.49, 5.943], [1.272, 7.04, 8.171], [2.807, 6.951, 10.703], [5.799, 8.831, 6.016], [3.933, 8.815, 12.171], [2.869, 7.014, 5.989], [2.086, 2.33, 11.812], [7.788, 0.97, 9.066], [6.238, 1.427, 8.855], [0.658, 9.84, 6.439], [8.31, 4.458, 10.146], [2.009, 0.063, 5.885], [9.268, 6.114, 8.374], [0.725, 9.852, 8.048], [8.024, 0.672, 10.687], [7.8, 0.612, 13.436], [3.978, 0.544, 7.672], [3.627, 3.347, 6.297], [1.606, 6.296, 11.51], [0.811, 0.722, 10.214], [5.976, 8.555, 7.609], [4.214, 4.76, 5.698], [7.401, 4.099, 7.808], [2.214, 5.079, 12.328], [0.948, 7.28, 12.677], [3.964, 1.924, 9.973], [8.04, 4.468, 11.716], [0.281, 6.003, 8.945], [8.334, 1.436, 12.12], [5.431, 7.387, 15.443], [1.074, 9.731, 9.613], [7.762, 5.937, 14.747], [4.566, 9.791, 5.534], [4.319, 6.324, 6.194], [9.974, 1.534, 12.295], [0.388, 5.998, 10.532], [6.956, 4.076, 22.942], [9.544, 2.322, 24.04], [4.293, 9.325, 24.033], [3.932, 5.936, 15.759], [9.546, 9.322, 24.038], [8.397, 0.576, 24.466], [5.547, 5.823, 22.457], [2.825, 5.824, 22.653], [1.71, 4.075, 22.944], [2.639, 4.217, 18.803], [5.363, 4.615, 16.188], [0.652, 2.351, 20.285], [9.543, 5.821, 24.04], [5.587, 4.078, 24.417], [9.427, 7.857, 20.469], [1.349, 4.226, 20.743], [0.337, 7.577, 24.406], [1.752, 6.076, 18.974], [0.254, 2.838, 15.503], [1.71, 7.576, 22.936], [9.246, 2.157, 19.721], [8.395, 4.075, 24.468], [0.669, 0.775, 17.423], [0.336, 4.071, 24.414], [8.967, 7.581, 17.37], [1.181, 0.518, 20.805], [0.327, 9.287, 20.28], [2.245, 2.927, 15.783], [4.177, 10.169, 16.844], [6.959, 7.57, 22.938], [4.092, 6.942, 20.233], [2.822, 2.327, 22.656], [7.237, 0.373, 20.715], [6.492, 9.079, 18.251], [6.785, 7.499, 20.812], [0.298, 2.317, 22.458], [7.217, 2.334, 19.975], [8.077, 5.821, 22.646], [6.669, 1.892, 15.615], [5.544, 2.333, 22.457], [6.96, 0.575, 22.938], [2.822, 9.326, 22.645], [7.625, 9.044, 19.95], [5.586, 0.577, 24.405], [3.748, 0.87, 18.609], [5.733, 2.95, 17.075], [8.396, 7.568, 24.466], [4.526, 4.421, 19.17], [8.072, 2.327, 22.652], [3.146, 7.579, 24.463], [3.676, 2.349, 17.124], [4.293, 2.327, 24.043], [1.568, 7.743, 20.799], [1.707, 0.575, 22.939], [0.755, 3.262, 18.265], [3.146, 0.574, 24.464], [3.919, 7.472, 17.431], [0.295, 9.326, 22.453], [5.587, 7.576, 24.409], [8.294, 5.818, 17.831], [5.724, 5.749, 20.218], [3.146, 4.078, 24.474], [4.295, 5.826, 24.042], [0.233, 6.084, 20.383], [5.546, 9.321, 22.45], [7.323, 3.297, 18.2], [5.548, 1.592, 18.861], [6.848, 4.089, 20.826], [0.302, 5.82, 22.459], [2.636, 4.753, 16.845], [0.336, 0.57, 24.412], [8.069, 9.322, 22.656], [4.323, 1.001, 12.42], [0.304, 5.61, 14.761], [6.458, 9.75, 15.322], [8.302, 7.724, 12.287], [9.287, 9.902, 18.889], [4.548, 5.876, 13.569], [9.016, 4.452, 16.576], [2.941, 7.765, 19.101], [9.742, 2.283, 17.311], [3.328, 10.264, 13.667], [1.128, 8.666, 18.471], [2.652, 2.225, 19.574], [10.145, 9.313, 17.054], [5.426, 8.832, 16.755], [3.437, 9.562, 19.424], [2.376, 7.179, 14.971], [6.523, 6.201, 18.475], [9.312, 5.277, 19.388], [3.146, 4.121, 14.471], [10.395, 8.318, 14.565], [9.223, 4.378, 14.543], [9.354, 4.951, 12.488], [2.635, 1.39, 14.641], [6.556, 6.865, 13.439], [9.863, 8.857, 12.456]]}, "run_times": ["melt and quench of 2 cells with the learned potential PET-MAD, 64 runs (169 atoms): 2,143 to 4,948 s each on 4 vCPUs (AMD EPYC, Intel Xeon).", "r²SCAN relaxation, 128 runs (169 atoms): 543 to 2,041 s each on 16 vCPUs (AMD EPYC, Intel Xeon).", "HSE06 single point, 4 runs (169 atoms): 779 to 1,603 s each on 16 vCPUs (AMD EPYC)."]}